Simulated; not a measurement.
{"material": "amorphous As₂₃Te₇₇", "nominal_atomic_percent": {"As": 23.0, "Te": 77.0}, "how_its_cells_were_made": "A learned potential (a NEP) cooled 6 melts of about 100 atoms (starting temperature 1200 K) at 0.7 to 2.1 K/ps, under 0.3 GPa, and another, PET-MAD, annealed them. VASP, in r²SCAN+rVV10 without spin, then relaxed each glass's atoms and volume at 0 K. The melts were cooled under a load, which was chosen to bring six trial glasses near their measured densities. So fast a quench leaves more disorder than a real glass has, and the composition may really crystallise or unmix.", "cell": "Number 3 of 6. One cell's values scatter about the glass's.", "atoms_in_the_cell": {"As": 22, "Te": 75}, "structure": {"method": "A learned potential's quench, last relaxed in r²SCAN+rVV10 by our DFT code.", "cubic_cell_side_angstrom": 14.958, "positions_angstrom": {"As": [[0.58, 1.91, 13.68], [13.94, 11.45, 4.73], [2.04, 13.27, 13.52], [1.69, 12.47, 11.26], [8.93, 4.29, 14.51], [2.49, 0.62, 12.65], [7.28, 12.53, 10.78], [7.51, 0.62, 13.17], [1.24, 3.77, 12.12], [8.3, 5.3, 10.17], [0.55, 6.9, 4.3], [5.13, 1.41, 4.05], [0.82, 4.2, 1.48], [9.65, 13.98, 6.93], [1.36, 0.54, 10.41], [3.71, 8.68, 14.22], [6.79, 11.2, 8.7], [6.21, 14.83, 5.68], [2.21, 7.24, 9.41], [8.4, 9.41, 9.49], [7.08, 7.43, 0.33], [14.86, 6.43, 9.87]], "Te": [[2.22, 9.04, 4.1], [14.36, 13.73, 7.91], [14.68, 10.93, 2.29], [11.84, 6.72, 12.65], [6.52, 4.71, 13.57], [11.38, 9.21, 3.02], [10.1, 10.46, 11.24], [14.77, 0.32, 2.18], [1.68, 12.88, 2.13], [4.49, 10.65, 0.78], [5.61, 1.45, 14.88], [13.12, 9.03, 5.33], [10.83, 12.72, 9.8], [9.13, 7.98, 13.37], [12.73, 9.96, 13.94], [10.99, 6.05, 6.01], [2.42, 5.68, 7.25], [3.01, 1.23, 5.56], [8.49, 0.22, 8.97], [5.88, 6.55, 4.5], [11.83, 6.61, 2.16], [4.72, 3.49, 5.8], [0.73, 9.6, 7.58], [13.29, 4.49, 5.91], [2.03, 4.74, 3.72], [2.51, 12.95, 5.11], [12.53, 0.82, 8.24], [11.03, 3.95, 11.96], [12.29, 1.92, 5.69], [8.63, 1.79, 0.56], [13.45, 12.65, 14.03], [8.05, 13.47, 1.86], [3.45, 13.21, 7.87], [10.92, 6.88, 8.7], [12.42, 11.58, 7.8], [12.46, 3.7, 14.77], [8.66, 0.2, 4.76], [11.51, 1.01, 14.6], [5.91, 7.53, 10.23], [14.32, 2.22, 11.14], [6.64, 1.96, 7.7], [14.06, 13.04, 11.36], [3.74, 6.17, 11.26], [14.57, 7.04, 1.81], [10.19, 3.68, 9.13], [6.97, 5.89, 7.99], [3.93, 6.96, 1.25], [1.1, 9.28, 14.19], [4.75, 12.73, 13.63], [11.02, 12.89, 1.71], [10.08, 9.35, 7.47], [8.12, 11.87, 6.55], [14.81, 6.1, 12.53], [10.73, 0.91, 12.0], [10.12, 10.04, 0.22], [5.53, 14.49, 11.17], [5.63, 10.68, 11.81], [5.1, 12.4, 4.3], [2.95, 4.86, 14.72], [13.21, 2.86, 2.41], [7.33, 9.49, 2.05], [8.61, 3.72, 6.58], [1.94, 9.91, 11.62], [13.86, 8.89, 9.52], [4.19, 8.25, 5.9], [8.34, 5.68, 1.81], [3.05, 2.37, 9.6], [2.06, 1.78, 1.3], [8.18, 8.11, 4.35], [3.23, 10.55, 8.55], [5.1, 14.15, 1.81], [8.2, 13.11, 14.04], [11.45, 12.49, 4.43], [6.75, 3.38, 11.15], [0.99, 3.42, 8.03]]}}, "density": {"method": "The volume that VASP's r²SCAN+rVV10 gave after the learned potential's quench.", "known_error": "It was about 4% under the measured density in 32 chalcogenide glasses and films.", "g_per_cm3": 5.57}, "thermal_conductivity": {"method": "Calculated by the harmonic theory of Allen and Feldman, in r²SCAN+rVV10 without spin, by our plane-wave PAW DFT code. That relaxed the cell's atoms again at its volume, to 0.003 eV/Å, and found its force constants by perturbation theory, at 300 eV and Γ. They were interpolated to 4×4×4 wavevectors, with the long-ranged forces of the Born charges. A mode's diffusivity sums its couplings to the others by the heat flux, and we gave that sum's delta function a Gaussian's standard deviation of 0.28 meV, which is four spacings of the lower half of the modes. The modes have Bose–Einstein statistics, and the structure is frozen at every temperature. Anharmonicity, the long free paths of sound waves, any electrons' heat and a film's interfaces are left out.", "known_error": "It usually reads low, and it failed its check on changes. For about 35 chalcogenide glasses and films at room temperature, it gave a median of about 0.75 of the measured value, and 0.6 to 1.15 for eight in ten. Most bulk selenides read about 0.7, as did Ge₂Sb₂Te₅, the best-measured film, while one laboratory's films and two Te-rich glasses mostly read high. It followed the changes among bulk Ge–Ga–Se glasses, but among like tellurides it did worse than assuming none. Other temperatures are unchecked, and many such glasses soften or crystallise below 600 K.", "cautions": ["Some of these results are doubtful; see the notes after them."], "at_300_k_w_per_m_k": 0.147, "along_x_y_and_z_at_300_k_w_per_m_k": [0.143, 0.15, 0.147], "by_temperature_w_per_m_k": {"100 K": 0.139, "150 K": 0.144, "200 K": 0.145, "250 K": 0.146, "300 K": 0.147, "400 K": 0.147, "500 K": 0.147, "600 K": 0.147}, "notes_on_the_results": {"cautions": ["In this cell, some interpolated modes away from Γ are imaginary, and are left out.", "In this cell, halving or doubling the Gaussian changes the value at 300 K by 12%.", "In this cell, halving or doubling the Gaussian changes the value at 100 K by 13%."]}}, "dielectric_response": {"method": "Perturbation theory in r²SCAN+rVV10 by our DFT code, on one shifted k-point, with the ions' part from the harmonic modes at Γ. One soft mode can dominate that part in a cell.", "known_error": "These weren't checked against measurements, and defect levels in a quenched cell's gap can inflate them. In 99 chalcogenide cells the electronic constant was a median 6% above that of a method in VASP, and the static one 9%. In this cell, the program warned that the k-points may be too few for this response.", "electronic_dielectric_constant": 20.5, "static_dielectric_constant": 45.9, "mean_born_charges_e": {"As": 1.56, "Te": -0.46}}, "notes_on_the_results": {"remarks": ["1 of the 6 melts showed Bragg peaks at first, and ended amorphous only when cooled again, faster."]}, "run_times": ["r²SCAN+rVV10 relaxation, perturbation theory with a field and Allen–Feldman sums in our DFT code (97 atoms): 1,432 s on 16 vCPUs (AMD EPYC)."]}